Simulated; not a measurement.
{"formula": "Mn2CoRhAs2", "space_group": "Pm", "property": "orbital make-up of the electronic states", "method": {"name": "r²SCAN, with Löwdin's projections of the states", "program": "our DFT code", "known_error": "In our tests on 61 crystals, our DFT code and VASP agreed within 0.05 eV on a centre and 1 point on a share nine times in ten, but another choice of orbitals often changes a share by 10 to 60% of itself, and typically moves a centre by 0.1 eV, or by 0.3 for an early metal's d and 0.7 for a metal's p."}, "notes": ["Our DFT code projects the states on free atoms' orbitals, made orthogonal by Löwdin's method, and our own script averages over energy, so counts and shares are approximate.", "A shell's centre is the mean energy of the middle 80% of its filled states, over all its element's atoms, and its marks are the means around their 10% and 90% points. Its count includes its share of the bonds, so a formally empty shell has one too.", "Energies are from the Fermi level, and states are counted down to −12 eV, or −17 for As 4s and As 4p. A shell may have gaps between its marks, so its centre is a mean and needn't be a level. Weight in a distant band can pull a mark far out, and the centre too.", "Densities of states are of both spins, and are converged to about 5%, except beside narrow peaks and in dips. Those at the Fermi level are averaged over about 0.1 eV, so beside a steep edge they take in its tail.", "The rest of the states lies in shells that aren't named, such as most elements' outer s, or in no orbital, as between the atoms. Most metals' empty p shells aren't projected on, so their neighbours' counts and shares take in part of that weight.", "The remaining notes are on the crystal's structure and ground state.", "r²SCAN puts the magnetic metals Cr, Fe and Co too low in energy beside many of their compounds, so one that has been made can seem unstable, most of all where that element is among its competing phases.", "r²SCAN can give a metal moments that are too large, or that the real one lacks, and can choose the wrong order.", "r²SCAN's large moments on Mn made several metals' volumes over 5% too large in our tests."], "structure": {"cell": {"a": 6.297, "b": 3.664, "c": 11.035, "beta": 90.53}, "sites": [["Mn", "1a", 0, 0, 0], ["Mn", "1a", -0.0116, 0, 0.4071], ["Mn", "1a", 0.0979, 0, 0.6981], ["Mn", "1a", 0.4882, 0, 0.4897], ["Mn", "1a", 0.4928, 0, 0.9096], ["Mn", "1a", 0.6024, 0, 0.2019], ["Co", "1b", 0.3249, 0.5, 0.3304], ["Co", "1b", 0.4296, 0.5, 0.6984], ["Co", "1b", 0.9392, 0.5, 0.2057], ["Rh", "1b", 0.3245, 0.5, 0.0741], ["Rh", "1b", 0.8206, 0.5, 0.8315], ["Rh", "1b", 0.8221, 0.5, 0.5713], ["As", "1a", 0.187, 0, 0.2134], ["As", "1a", 0.6671, 0, 0.6998], ["As", "1b", 0.2031, 0.5, 0.8631], ["As", "1b", 0.2037, 0.5, 0.5298], ["As", "1b", 0.6925, 0.5, 0.3615], ["As", "1b", 0.7074, 0.5, 0.042]], "relaxed_in": "r²SCAN", "starting_structure": "a calculated one from the Materials Project"}, "values": {"filled_shells": {"Mn 3d": {"electrons_per_atom": 5.6, "centre_eV": -3.32, "lower_mark_eV": -5.2, "upper_mark_eV": -1.4}, "Co 3d": {"electrons_per_atom": 8.0, "centre_eV": -1.96, "lower_mark_eV": -4.3, "upper_mark_eV": -0.7}, "Rh 4d": {"electrons_per_atom": 8.4, "centre_eV": -3.08, "lower_mark_eV": -5.7, "upper_mark_eV": -1.2}, "As 4s": {"electrons_per_atom": 1.6, "centre_eV": -12.72, "lower_mark_eV": -13.5, "upper_mark_eV": -8.1}, "As 4p": {"electrons_per_atom": 3.9, "centre_eV": -5.06, "lower_mark_eV": -7.1, "upper_mark_eV": -1.7}}, "states_at_the_fermi_level_per_eV_per_atom": 0.46, "mean_states_per_eV_per_atom_in_ranges_from_the_fermi_level": {"−1.5 to 0 eV": 0.71, "−0.3 to 0 eV": 0.4, "0 to 0.3 eV": 0.5, "0 to 1.5 eV": 0.65}, "shares_at_the_fermi_level_percent": {"Mn 3d": 31, "Co 3d": 25, "Rh 4d": 19, "As 4p": 17, "As 4s": 2, "the rest": 7}, "states_at_the_fermi_level_per_eV_per_atom_of_its_element": {"Mn 3d": 0.42, "Co 3d": 0.7, "Rh 4d": 0.52, "As 4s": 0.023, "As 4p": 0.23}}, "ground_state": {"method": "r²SCAN", "program": "our DFT code", "energy_above_hull_meV_per_atom": 23, "magnetic_order": "ferrimagnetic"}, "notes_on_the_results": {"notes": ["Within 1.5 eV of the Fermi level the density of states, per eV and atom and averaged over about 0.1 eV, is highest (1.08) at the lower end of that range. Within 1.5 eV of the Fermi level it is lowest (0.34) at +0.40 eV."]}, "run_times": {"this_property": ["Our DFT code, r²SCAN single point with density of states (18 atoms, 240 k-points, 1,188-point k-mesh for the density of states, spin-polarised): 6.3 min on 16 vCPUs (AMD EPYC)."]}}